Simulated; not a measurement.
{"formula": "NiPd2Zn3", "space_group": "P4/mmm", "property": "orbital make-up of the electronic states", "method": {"name": "r²SCAN, with Löwdin's projections of the states", "program": "our DFT code", "known_error": "In our tests on 61 crystals, our DFT code and VASP agreed within 0.05 eV on a centre and 1 point on a share nine times in ten, but another choice of orbitals often changes a share by 10 to 60% of itself, and typically moves a centre by 0.1 eV, or by 0.3 for an early metal's d and 0.7 for a metal's p."}, "notes": ["Our DFT code projects the states on free atoms' orbitals, made orthogonal by Löwdin's method, and our own script averages over energy, so counts and shares are approximate.", "A shell's centre is the mean energy of the middle 80% of its filled states, over all its element's atoms, and its marks are the means around their 10% and 90% points. Its count includes its share of the bonds, so a formally empty shell has one too.", "In our tests against measurement (in arXiv:1505.05245 and arXiv:2007.11150), r²SCAN put the d states of Zn and Cd 1.6 to 3.2 eV too high.", "Energies are from the Fermi level, and states are counted down to −12 eV, or −17 for Zn 3d. A shell may have gaps between its marks, so its centre is a mean and needn't be a level. Weight in a distant band can pull a mark far out, and the centre too.", "Densities of states are of both spins, and are converged to about 5%, except beside narrow peaks and in dips. Those at the Fermi level are averaged over about 0.1 eV, so beside a steep edge they take in its tail."], "caution": "Some of these results are doubtful; see the notes after them.", "structure": {"cell": {"a": 2.847, "c": 9.735}, "sites": [["Ni", "1a", 0, 0, 0], ["Pd", "2g", 0, 0, 0.325], ["Zn", "1d", 0.5, 0.5, 0.5], ["Zn", "2h", 0.5, 0.5, 0.1504]], "relaxed_in": "r²SCAN", "starting_structure": "a calculated one from the Alexandria database"}, "values": {"filled_shells": {"Ni 3d": {"electrons_per_atom": 9.1, "centre_eV": -1.84, "lower_mark_eV": -3.4, "upper_mark_eV": -1.1}, "Pd 4d": {"electrons_per_atom": 9.6, "centre_eV": -3.35, "lower_mark_eV": -5.6, "upper_mark_eV": -1.9}, "Zn 3d": {"electrons_per_atom": 10.0, "centre_eV": -7.49, "lower_mark_eV": -7.9, "upper_mark_eV": -6.7}}, "states_at_the_fermi_level_per_eV_per_atom": 0.31, "mean_states_per_eV_per_atom_in_ranges_from_the_fermi_level": {"−1.5 to 0 eV": 0.61, "−0.3 to 0 eV": 0.25, "0 to 0.3 eV": 0.35, "0 to 1.5 eV": 0.31}, "shares_at_the_fermi_level_percent": {"Ni 3d": 30, "Pd 4d": 15, "Zn 3d": 1, "the rest": 54}, "states_at_the_fermi_level_per_eV_per_atom_of_its_element": {"Ni 3d": 0.55, "Pd 4d": 0.13, "Zn 3d": 0.008}}, "ground_state": {"method": "r²SCAN", "program": "our DFT code", "energy_above_hull_meV_per_atom": 16, "magnetic_order": "none"}, "notes_on_the_results": {"notes": ["Within 1.5 eV of the Fermi level the density of states, per eV and atom and averaged over about 0.1 eV, is highest (1.75) at −1.40 eV. It stays above half of that from −2.98 to −1.18 eV, which reaches beyond those 1.5 eV. Within 1.5 eV of the Fermi level it is lowest (0.24) at −0.30 eV.", "The rest of the states lies in shells that aren't named, such as most elements' outer s, or in no orbital, as between the atoms. At the Fermi level it is so large that the named shells are a poor description. Most metals' empty p shells aren't projected on, so their neighbours' counts and shares take in part of that weight."]}, "run_times": {"this_property": ["Our DFT code, r²SCAN single point with density of states (6 atoms, 576 k-points, 3,703-point k-mesh for the density of states): 30 s on 4 vCPUs (AMD EPYC)."]}}